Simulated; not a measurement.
{"formula": "RbPdI2Br6", "space_group": "P1", "property": "electric field gradients and quadrupole couplings", "method": {"name": "r²SCAN+rVV10", "program": "dft", "known_error": "In our tests on 74 crystals, none a known magnet or with a U, 83 quadrupole couplings lay typically 10% from the measured ones, but small ones can be far off, and in four salts with nearly degenerate d orbitals Fe's Mössbauer splittings were mostly 1.6 to 3 times too large."}, "notes": ["The gradients are for atoms at rest. Vzz is the tensor's principal value of largest size. A coupling is the size of eQVzz/h, for the isotope's tabulated quadrupole moment Q (Stone, IAEA, INDC(NDS)-0833, 2021). A site's number counts its element's sites in the structure's order.", "Spin–orbit coupling is left out, which can move the gradients at and beside I. In our tests it moved some heavy elements' by next to nothing, and Bi's in Bi₂Se₃ by over half.", "The gradients are those of the magnetic state, whose order, uneven filling of the orbitals or slight distortion can give a site a gradient or an asymmetry that the structure's symmetry forbids. Where it makes a site's atoms differ, the largest is given. An NQR line leaves out the hyperfine field of that order, which would split it.", "The remaining notes are on the crystal's structure and ground state.", "Without a U, the gap in r²SCAN+rVV10 of a compound with moments on an open d shell can be several times too narrow.", "r²SCAN+rVV10 can choose the wrong magnetic order, or give one to a crystal that really has none."], "caution": "Some of these results are doubtful; see the notes after them.", "structure": {"cell": {"a": 7.144, "b": 8.412, "c": 8.588, "alpha": 91.64, "beta": 112.58, "gamma": 125.72}, "sites": [["Rb", "1a", 0, 0, 0], ["Pd", "1a", 0.0941, 0.6131, 0.6901], ["I", "1a", 0.7469, 0.8568, 0.3278], ["I", "1a", 0.7768, 0.4379, 0.0737], ["Br", "1a", 0.117, 0.9192, 0.6452], ["Br", "1a", 0.1241, 0.3463, 0.7667], ["Br", "1a", 0.4289, 0.7438, 0.5977], ["Br", "1a", 0.4362, 0.8688, 0.0327], ["Br", "1a", 0.7085, 0.3466, 0.3551], ["Br", "1a", 0.7153, 0.4766, 0.7464]], "relaxed_in": "r²SCAN+rVV10", "starting_structure": "a calculated one from the Alexandria database"}, "values": {"sites": {"Rb": {"Vzz_1e21_V_per_m2": -1.87, "asymmetry": 0.6, "isotope": "87Rb", "quadrupole_coupling_size_MHz": 6.04, "highest_NQR_line_MHz": 3.19}, "Pd": {"Vzz_1e21_V_per_m2": null}, "I1": {"Vzz_1e21_V_per_m2": 159, "asymmetry": 0.01, "isotope": "127I", "quadrupole_coupling_size_MHz": 2653, "highest_NQR_line_MHz": 796}, "I2": {"Vzz_1e21_V_per_m2": 161, "asymmetry": 0.08, "isotope": "127I", "quadrupole_coupling_size_MHz": 2671, "highest_NQR_line_MHz": 800}, "Br1": {"Vzz_1e21_V_per_m2": -43.0, "asymmetry": 0.91, "Vzz_axis": "at 88° to its shortest bond (to Pd)", "isotope": "79Br", "quadrupole_coupling_size_MHz": 321, "highest_NQR_line_MHz": 181}, "Br2": {"Vzz_1e21_V_per_m2": 55.7, "asymmetry": 0.04, "Vzz_axis": "towards a neighbouring Pd", "isotope": "79Br", "quadrupole_coupling_size_MHz": 416, "highest_NQR_line_MHz": 208}, "Br3": {"Vzz_1e21_V_per_m2": 59.4, "asymmetry": 0.13, "Vzz_axis": "towards a neighbouring Pd", "isotope": "79Br", "quadrupole_coupling_size_MHz": 444, "highest_NQR_line_MHz": 222}, "Br4": {"Vzz_1e21_V_per_m2": 49.4, "asymmetry": 0.44, "Vzz_axis": "at 35° to its shortest bond (to Pd)", "isotope": "79Br", "quadrupole_coupling_size_MHz": 369, "highest_NQR_line_MHz": 190}, "Br5": {"Vzz_1e21_V_per_m2": 45.6, "asymmetry": 0.78, "Vzz_axis": "at 13° to its shortest bond (to I)", "isotope": "79Br", "quadrupole_coupling_size_MHz": 341, "highest_NQR_line_MHz": 187}, "Br6": {"Vzz_1e21_V_per_m2": -41.5, "asymmetry": 0.91, "Vzz_axis": "at 89° to its shortest bond (to Pd)", "isotope": "79Br", "quadrupole_coupling_size_MHz": 310, "highest_NQR_line_MHz": 175}}}, "ground_state": {"method": "r²SCAN+rVV10", "program": "dft", "energy_above_hull_meV_per_atom": 103, "magnetic_order": "antiferromagnetic", "kind_of_order_is_decided_in_this_method": false}, "notes_on_the_results": {"notes": ["In 10²¹ V/m², Vzz comes out as −3.89 (asymmetry 0.32) at Pd. That isn't given as a value, since it's what is left of large parts that cancel, on which our codes have disagreed.", "By Löwdin's projections, Br2's p orbital along the axis of Vzz holds 1.50 electrons, and the two across it 1.97 each on average; Br3's p orbital along the axis of Vzz holds 1.46 electrons, and the two across it 1.97 each on average; Br4's p orbital along the axis of Vzz holds 1.48 electrons, and the two across it 1.90 each on average. These counts move charge from anions to cations, so they compare only between sites with like neighbours, and to about 0.03 electron. In our tests such counts followed large changes of a gradient, but not always those of about 10%.", "Where the asymmetry is near 1, Vzz's sign and axis say little.", "The remaining notes are on the crystal's structure and ground state.", "The crystal's relaxation moved far from the starting structure."]}, "run_times": {"this_property": ["r²SCAN+rVV10 single point with electric field gradients (20 atoms, 72 k-points, spin-polarised): 3.9 min on 16 vCPUs (Intel Xeon).", "r²SCAN+rVV10 single point (20 atoms, 72 k-points, spin-polarised): 3.6 min on 16 vCPUs (Intel Xeon).", "Together these used 2.0 vCPU-hours."]}}